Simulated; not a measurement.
{"fragment": "CH3CH2OH", "formula": "C2H6O", "covered_by": "O*, 10 in the cell, or 9.8 a nm²", "face": "Ru(0001)", "about": "Part of a network of reactions for the thermal atomic layer deposition of Ru on itself. The slab was cut from the crystal at rev-vdW-DF2's lattice (a = 2.711, c = 4.276 Å), and is 6.4 Å thick, with its lowest 50% of atoms held. In rev-vdW-DF2's tests of this slab with Cl, CO and an adatom, a finer k-mesh than the energies' moved an energy of adsorption by up to 0.01 eV (0.5%), a wider cell (where the site was the same) by 0.01 eV (0.6%), and more held layers by 0.07 eV (3.3%), where the percentages are of those energies' mean size.", "method": "Plane-wave PAW DFT in our DFT code. rev-vdW-DF2 made the structures and vibrations, from starts that learned potentials proposed, and r²SCAN+rVV10, optB88-vdW and RPBE are single points on those structures. optB88-vdW is close kin to rev-vdW-DF2, so their agreement shows little. RPBE has no dispersion, so it binds large fragments too weakly, to the slab and to each other. A star marks what is adsorbed. Energies are electronic, with no zero-point energy unless they say so. PET-MAD ran with D3 dispersion. The slab is Ru64, with its lowest 32 atoms held, in a cell of 1.02 nm² by 25 Å, with a dipole correction. Its k-mesh is 2×2 shifted for structures and 3×3 shifted for energies, which are extrapolated from a Gaussian smearing of 0.2 eV. Each energy had a search for lower electronic states. rev-vdW-DF2's also tested for a magnet, and the other methods have spin only where it found one. In a bond or a structure the slab's atoms are marked (s) and the layer's (l), and z is from the slab's highest atom under the layer alone. Atoms count as bonded within 1.22 times the sum of their covalent radii plus 0.1 Å, and hollows of different stacking aren't told apart. Wavenumbers are with the slab held still, so by the reduced mass the stretch of a bond to one of its atoms is too low, by up to about half where that atom is much the lighter. The layer is held still too, so the stretch of a heavy atom's bond to one of its light atoms can be several times too low. The layer's copies are spectators, and whatever the equation names is added to them. Every structure has that same count, which stay whole on the slab but are arranged anew, and its energy is taken against the layer alone, as its own search arranged it, which needn't be the lowest way. What is added can squeeze the spectators into the rest of a small cell, which can cost more than on a wide face at this coverage. Only a metal atom that is added, bare or in a complex, may bond to spectators, and not if one of its ligands is their like. Any other bond to one counts as another species, and so as another step. Whether such a layer would form, or last at a process's temperature, isn't tested here.", "the_layer_alone_in_rev-vdW-DF2": {"copies_by_their_bonds": {"O to 3 Ru": 10}}, "known_errors": ["Against 9 binding energies of H, O and small molecules on Ru, Rh and Ir, derived from measurements, the mean absolute error was 0.33 eV (29% of the mean size) in rev-vdW-DF2, 0.49 (43%) in r²SCAN+rVV10, 0.33 (29%) in optB88-vdW and 0.29 (25%) in RPBE. In rev-vdW-DF2, all of them were too strong. RPBE's error is mostly that of NH₃ and two alkanes, which it binds too weakly or not at all. In rev-vdW-DF2, 7 differences between them of over 0.2 eV (0.61 on average) were 25% off, and 100% had the right sign. So rev-vdW-DF2 missed our pass mark (0.2 eV and 25%, with differences under 50% off and 85% right in sign). Trends between faces are barely tested. No measured case had a halogen, a precursor or a large ligand, or was on Mo or a compound.", "That check is of clean faces. Among spectators only two values were checked, water's binding among O on Ru and CO's barrier to burning among O on Rh (with 0.44 of a layer, against the measured 0.5), and the mean absolute error was 0.18 eV (20% of the mean size) in rev-vdW-DF2, 0.33 (37%) in r²SCAN+rVV10, 0.18 (21%) in optB88-vdW and 0.27 (30%) in RPBE. These are too few for a pass.", "A lower arrangement may exist. A fragment that is no step's reactant has seldom had such a start.", "Of 161 random states and tops on covered faces, a search twice as long from another seed found one lower by over 0.1 eV for 29 (18%), by 1.12 eV at most, and only a higher one for 25. It found one for 1 of the 2 that had none.", "In 14 random cases with no spin in the narrower cells, VASP's r²SCAN+rVV10 gave the saddles' heights over their two ends within 0.008 eV of this program's on average (1.0% of their mean size), and 0.04 eV at worst."], "search": "The learned potential PET-MAD relaxed 72 starts, and then 32 changes to the lowest. Another learned potential relaxed the lowest again. DFT relaxed 4 of the proposed structures.", "reaction": "CH3CH2OH(g) → CH3CH2OH*", "its_energy_eV": {"covered": {"rev-vdW-DF2": -1.17, "r²SCAN+rVV10": -1.43, "optB88-vdW": -1.25, "RPBE": -0.22, "range": "1.21 eV, 119% of their mean size (0.26 eV without RPBE)", "signs": "agree"}, "clean": {"rev-vdW-DF2": -0.83, "r²SCAN+rVV10": -1.02, "optB88-vdW": -0.88, "RPBE": -0.03}}, "rise_from_the_clean_face_eV": {"rev-vdW-DF2": -0.33, "r²SCAN+rVV10": -0.41, "optB88-vdW": -0.37, "RPBE": -0.19, "range": "0.22 eV, 68% of their mean size (0.08 eV without RPBE)", "signs": "agree"}, "in_rev-vdW-DF2": {"bonded": "O to 1 Ru", "bonded_on_the_clean_face": "O to 1 Ru", "bonds_to_the_slab_Å": {"O8–Ru(s)": [2.21]}, "own_bonds_Å": {"C1–H2": 1.1, "C1–H3": 1.1, "C1–H4": 1.1, "C1–C5": 1.51, "C5–H6": 1.1, "C5–H7": 1.09, "C5–O8": 1.47, "O8–H9": 0.98}, "bader_charge_e": 0.13, "bader_charges_e": {"C1": 0.02, "H2": 0.02, "H3": 0.01, "H4": 0.03, "C5": 0.42, "H6": 0.03, "H7": 0.07, "O8": -1.05, "H9": 0.58}, "work_function_eV": {"the_layer_alone": 6.38, "with_it": 5.31}, "wavenumbers_cm-1": "57 79 108 117 175 219 308 391 516 777 834 986 1055 1109 1237 1309 1360 1371 1429 1434 1457 2940 2958 3005 3019 3059 3499", "to_the_nearest_spectators_Å": ["H9–O(l) 2.13", "H7–O(l) 2.46", "H7–O(l) 2.46"], "structure_Å": "C1 0.00 0.00 3.64; H2 0.28 -0.71 2.85; H3 -1.03 -0.22 3.96; H4 0.66 -0.18 4.50; C5 0.15 1.44 3.19; H6 -0.12 2.15 3.99; H7 1.15 1.67 2.84; O8 -0.75 1.74 2.07; H9 -1.63 1.33 2.25; Ru(s) -0.48 1.70 -0.12; O(l) -3.05 0.18 1.17; O(l) 2.26 3.28 1.35; O(l) 2.14 0.19 1.14"}, "run_times": ["a search for a fragment's layers with the learned potential PET-MAD (82 atoms): 707 s on 16 vCPUs (AMD EPYC).", "anneals by molecular dynamics, and relaxations with a learned potential, and not DFT (74 atoms): 107 s on one shared H100.", "relaxations with a learned potential, and not DFT, 2 runs (74 to 83 atoms): 1 s each on one shared H100.", "rev-vdW-DF2 relaxation of a slab in our DFT code, 8 runs (74 to 83 atoms): 36 to 553 s each on 16 vCPUs (AMD EPYC, Intel Xeon).", "rev-vdW-DF2 single point on a slab in our DFT code, with a search for lower electronic states, 4 runs (74 to 83 atoms): 19 to 345 s each on 16 vCPUs (AMD EPYC).", "a search for a fragment's poses with the learned potential PET-MAD (73 atoms): 153 s on 16 vCPUs (AMD EPYC).", "a search for a fragment's poses among spectators with the learned potential PET-MAD (83 atoms): 362 s on 16 vCPUs (Intel Xeon).", "r²SCAN+rVV10 single point on a slab in our DFT code, with a search for lower electronic states, 2 runs (74 to 83 atoms): 116 to 396 s each on 16 vCPUs (AMD EPYC, Intel Xeon).", "optB88-vdW single point on a slab in our DFT code, with a search for lower electronic states, 2 runs (74 to 83 atoms): 38 to 98 s each on 16 vCPUs (AMD EPYC, Intel Xeon).", "RPBE single point on a slab in our DFT code, with a search for lower electronic states, 2 runs (74 to 83 atoms): 33 to 60 s each on 16 vCPUs (AMD EPYC).", "rev-vdW-DF2 force constants of an adsorbate by finite differences in our DFT code, 2 runs (83 atoms): 553 to 580 s each on 16 vCPUs (AMD EPYC, Intel Xeon)."]}